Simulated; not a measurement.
{"formula": "ZrF4", "space_group": "P2_1/c", "property": "point defect", "of": {"defect": "interstitial Cu"}, "method": {"name": "HSE06 supercell at one k-point, with the atoms held where r²SCAN left them after a search in PBEsol, and corrected for its size", "program": "VASP 6.6.1, with our DFT code for the band gap and the permittivities, and pydefect 0.10.1 for the correction", "known_error": "Twelve levels of V to Ni in five semiconductors, none an oxide or halide, lay 0.2 eV too near the valence band on average and up to 0.75."}, "notes": ["Charges from +3 to −1 were calculated, in a supercell of 80 atoms whose images lie 10.1 Å apart. There, at one mean-value k-point, away from Γ, VASP relaxed 17 defect structures with PBEsol, and then, with r²SCAN, the best at each charge that the defect held. A relaxation stops, often at its first step in the second functional, once it is predicted to gain under 4 meV more in the first or 8 meV in the second, and that gain is counted. One that runs out of steps may have up to 50 meV left. The size correction (after Kumagai and Oba) uses a static permittivity of 8.7 to 12.4 by axis.", "VASP then ran HSE06 on five of the defect's structures and on the perfect cell, with the atoms held. Those are the states that were stable in r²SCAN or might become so, with any other spin that lay lowest in PBEsol but that neither of the two could hold, and the hybrid hasn't tested any other charge. The valence-band top is the perfect cell's highest level, moved by r²SCAN's step from its k-point to the true top, and the gap of 7.8 eV is HSE06's by our DFT code.", "Where Cu has a partly filled d or f shell, its levels are less sure, since its structures and spins come from semilocal functionals, and a hybrid too can misplace such a shell.", "Each charge's spin was chosen at a k-point that splits degenerate levels, and in PBEsol unless another came close there, so a higher one may be the true one. Only its likeliest places were calculated, so a lower one may have been missed. Only the nearest neighbours are listed, so longer bonds may be left out.", "The remaining notes are on the crystal's structure and ground state.", "The measured crystal that matches it was made under high pressure, and may be only metastable at normal pressure.", "The gap of a halide in r²SCAN is typically 25 to 35% too narrow, by our tests."], "caution": "Some of these results are doubtful; see the notes after them.", "structure": {"cell": {"a": 5.589, "b": 5.602, "c": 7.98, "beta": 105.91}, "sites": [["Zr", "4e", 0.2117, 0.1666, 0.1698], ["F", "4e", 0.0053, 0.0399, 0.7086], ["F", "4e", 0.1414, 0.6578, 0.5213], ["F", "4e", 0.3131, 0.2405, 0.4522], ["F", "4e", 0.4827, 0.0423, 0.7348]], "relaxed_in": "r²SCAN", "starting_structure": "a measured one from the Crystallography Open Database"}, "values": {"host_band_gap_eV": 7.84, "stable_charges": null, "transition_levels": [{"charges": "+2/+1", "above_valence_band_eV": 4.36, "below_conduction_band_eV": 3.48}, {"charges": "+1/0", "above_valence_band_eV": null, "below_conduction_band_eV": null}, {"charges": "0/-1", "above_valence_band_eV": null, "below_conduction_band_eV": null}]}, "ground_state": {"method": "r²SCAN", "program": "our DFT code", "energy_above_hull_meV_per_atom": 0, "magnetic_order": "none"}, "notes_on_the_results": {"notes": ["As the Fermi level rises through the gap, the defect's charge seems to go from +2 to +1, then 0, then −1. (+2/+1) lies 4.36 eV above the valence-band top and 3.48 eV below the conduction-band bottom. (+1/0) isn't settled: at a charge of 0, the study in r²SCAN, with self-interaction taken out, traps its electron, and the hybrid binds it less than that study does, and by under 0.6 eV if at all, on a structure from that study. Whatever that state's energy, the charges +1 and −1 cross 7.46 eV above the valence-band top and 0.38 eV below the conduction-band bottom, so the donor level is at least that deep. (0/−1) isn't settled: at a charge of 0, the study in r²SCAN, with self-interaction taken out, traps its electron, and the hybrid binds it less than that study does, and by under 0.6 eV if at all, on a structure from that study. The charge of −1 may not be stable at all, since the state at a charge of 0 may lie lower.", "Counting from the valence-band top, the study from r²SCAN's energies, in the same gap, has (+3/+2) at 0.78 eV; (+2/+1) at 4.22 eV; (+1/0) at 6.47 eV. That study's energy at a charge of 0 isn't plain r²SCAN's, whose self-interaction tends to spread a carrier. The trapped electron's energy is taken from its orbital, as calculated in the same structure without that carrier.", "At a charge of +1, it has 6 F at 1.94 to 2.27 Å. At a charge of +2, with one unpaired electron and 83% of the atoms' spin on one Cu, it has 5 F at 1.86 to 2.20 Å. At a charge of −1, it has 3 F at 2.05 to 2.36 Å, and one F atom has moved 0.8 Å away from it.", "At a charge of +3, HSE06 leaves a force of 1.0 eV/Å, net of any in the perfect cell, on an atom of a localised state that misses being stable by 0.33 eV, so that state might gain up to some tenths of an eV by relaxing. With self-interaction taken out, the study in r²SCAN traps an electron 1.37 eV from the conduction-band bottom, at a charge of 0. Methods can differ by half an eV or more on such a carrier, even on one structure.", "These further numbers aren't settled. A state at a charge of 0 isn't counted, since a carrier is bound less than in r²SCAN with its self-interaction taken out. If it is counted, then by HSE06's own states, at +3, +2, +1, 0 and −1, (+1/0) lies 0.54 eV below the conduction-band bottom, and (0/−1) lies 0.22 eV below the conduction-band bottom.", "No starting structure put a second electron into the first one's distortion, so a state with two may lie lower than any here, which would deepen its level or add one.", "HSE06 often makes so wide a gap too narrow, by a few tenths of an eV or, in the widest, by over 2 eV, so levels may lie further from one edge or both than is given, and one just inside the true gap may be missed."]}, "run_times": {"this_property": ["Our DFT code, r²SCAN single point (20 atoms, 40 k-points): 8 s on 4 vCPUs (AMD EPYC).", "Our DFT code, HSE06 single point with band energies (20 atoms, 24 k-points, bands at 4 k-points): 82 s on 16 vCPUs (AMD EPYC).", "Our DFT code, r²SCAN single point with band energies (20 atoms, 90 k-points, bands at 4 k-points): 16 s on 4 vCPUs (AMD EPYC).", "Our DFT code, r²SCAN DFPT Γ-point phonons, permittivity and Born charges with their ground state (20 atoms, 40 k-points, further k-points of its own for the field's response): 41 s on 16 vCPUs (AMD EPYC).", "pydefect, finite-size charge corrections, 31 runs: 2 to 4 s each on 4 vCPUs (AMD EPYC), summing to 78 s.", "Its runs, timed or not, include those on the perfect crystal, and the semilocal search for the defect's structures."]}}